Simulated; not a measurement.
{"formula": "VB4O7", "space_group": "Cmcm", "property": "relaxed structure and formation energy", "method": {"name": "r²SCAN+U (U = 1 eV on V)", "program": "dft", "known_error": "On oxides and halides with a U in our tests, it missed measured formation enthalpies by 0.03 eV per atom and volumes by 1% on average. Its competing phases and elements may have used any of our builds. Put on one zero, their energies agreed within 0.13 meV per atom in nine of ten, but about one magnetic run in fifty ended in another state."}, "notes": ["A learned potential took the relaxation's first steps, and DFT finished it. No distortion of lower symmetry was looked for, except any that an order of spins or orbitals brings, so the crystal may be unstable against one.", "The hull is built from a list of measured and predicted phases of these elements, in the same method. Most of those were relaxed by a learned potential and then loosely by DFT, which in a few left the potential's cell as it was.", "The energies of the metals with a U, and of O₂, F₂ and Cl₂, each have a shift that is fitted to measured formation enthalpies.", "A label such as B1 counts that element's sites, in the structure's order.", "The formation energy is relative to V's fitted energy, α-rhombohedral B and O₂'s fitted energy.", "Our list of phases has no other structure of this formula, so none was compared.", "Its gap is called direct or indirect in the zone of the magnetic cell, which is twice as large as the crystal's primitive cell and folds its bands.", "In our tests on oxides, the gap in r²SCAN with a U missed measured ones by 0.5 eV on average, and was about as often too wide as too narrow.", "r²SCAN+U can choose the wrong magnetic order, or give one to a crystal that really has none."], "structure": {"cell": {"a": 10.969, "b": 6.434, "c": 5.266}, "sites": [["V", "4c", 0, 0.2393, 0.25], ["B", "8e", 0.2056, 0, 0], ["B", "8g", 0.1174, 0.6906, 0.25], ["O", "4c", 0, 0.5801, 0.25], ["O", "8g", 0.2193, 0.5249, 0.25], ["O", "16h", 0.131, 0.1824, 0.5269]], "relaxed_in": "r²SCAN+U (U = 1 eV on V)", "before_relaxation": {"source": "a calculated one from the Alexandria database", "space_group": "Cmcm", "cell": {"a": 11.054, "b": 6.541, "c": 5.313}, "sites": [["V", "4c", 0, 0.2448, 0.25], ["B", "8e", 0.2063, 0, 0], ["B", "8g", 0.1179, 0.6941, 0.25], ["O", "4c", 0, 0.5856, 0.25], ["O", "8g", 0.2184, 0.5261, 0.25], ["O", "16h", 0.1318, 0.1808, 0.5274]]}}, "values": {"formation_energy_eV_per_atom": -2.537, "energy_above_hull_meV_per_atom": 45, "band_gap_eV": 2.53, "gap_is_direct": false, "least_direct_gap_eV": 2.57, "density_g_per_cm3": 3.68, "volume_Å3_per_atom": 7.74, "magnetic_order": "antiferromagnetic", "kind_of_order_is_decided_in_this_method": true, "net_moment_μB_per_formula_unit": 0.0, "dimensions_of_bonding": 3, "is_polar": false, "nearest_neighbours_Å": {"B–O": 1.44, "V–O": 2.08}, "neighbours": {"V": "5 O (4 at 2.08 and 1 at 2.19 Å) [VO₅ square pyramid; 2 more O at 2.88 Å]", "B1": "4 O (2 at 1.44 and 2 at 1.56 Å)", "B2": "4 O (2 at 1.44, 1 at 1.47 and 1 at 1.54 Å)", "O1": "2 B at 1.47 Å (122° apart) and 1 V at 2.19 Å", "O2": "3 B (1 at 1.54 and 2 at 1.56 Å)", "O3": "2 B at 1.44 Å (127° apart) and 1 V at 2.08 Å"}, "lowest_mixture_of_other_formulas": [{"formula": "VB2O4", "space_group": "C2/c", "share_of_atoms": 0.583, "formation_energy_eV_per_atom": -2.546, "structure_is_from": "OQMD"}, {"formula": "B2O3", "space_group": "P3_121", "share_of_atoms": 0.417, "formation_energy_eV_per_atom": -2.632, "structure_is_from": "the Materials Project"}], "energy_above_that_mixture_meV_per_atom": 45}, "notes_on_the_results": {"notes": ["Through its 5 O, V shares corners with 10 B. Through its 4 O, B1 shares corners with 2 V and 6 B (B–O–B 115 to 127°). Through its 4 O, B2 shares corners with 3 V and 5 B (B–O–B 117 to 127°).", "The relaxed crystal is itself among the listed phases, one built by analogy.", "Occupations of the d shells' natural orbitals, out of 1 for each spin, with U = 1 eV on V: V, majority 0.99 × 3, 0.15, 0.09 and minority 0.13, 0.07, 0.04, 0.03 × 2."]}, "run_times": {"relaxation_and_ground_state": ["The learned potential PET-OMat, first guess at the structure, which DFT may not use (24 atoms): 7 s on 4 vCPUs (Intel Xeon).", "r²SCAN+U single point, 6 runs (24 atoms): from 9 s (75 k-points, light settings) to 18 s (75 k-points, spin-polarised, light settings) on 4 vCPUs (AMD EPYC), summing to 82 s.", "r²SCAN+U single point, 11 runs (spin-polarised): from 8 s (48 atoms, 36 k-points, light settings) to 38 s (48 atoms, 128 k-points) on 16 vCPUs (AMD EPYC), summing to 2.6 min.", "r²SCAN+U relaxation (24 atoms, 75 k-points, spin-polarised, 7 steps): 17 s on 16 vCPUs (AMD EPYC).", "r²SCAN+U single point with band energies, 2 runs (48 atoms, 128 k-points, spin-polarised): 23 s (bands at 20 k-points) and 52 s (bands at 72 k-points) on 16 vCPUs (AMD EPYC).", "Together these used 73 vCPU-minutes."]}}